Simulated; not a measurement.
{"reaction": "ZnCl(NHMe) → ZnHCl + HN=CH2", "what": "β-Hydride elimination from NHMe in chloro(methylamido)zinc, in the gas", "ligands": {"NHMe": "methylamido"}, "about": "Each species is calculated as one uncharged molecule in vacuum, in its lowest form found, whatever its form in a real solid, liquid or vapour. Molecules are chosen to fill series, and some have never been made.", "series": ["β-Hydride elimination from X in ZnClX, in the gas", "β-Hydride elimination from NHMe in Zn(NHMe)Z, in the gas"], "method": {"program": "The DFT code, in Gaussian basis sets, with all electrons and scalar relativity (X2C).", "structures": "Shapes, conformers and spins were searched with the learned potential OrbMol-v2. The lowest few of each spin were then relaxed in PBE0-D3(BJ), which also gave the harmonic vibrations. That used x2c-TZVPPall on C and H, and the energies' basis on other atoms.", "energies": "Single points on those structures, each with a search for lower electronic states, in x2c-TZVPPall (quadruple zeta from K on) with added diffuse functions, and with no counterpoise correction. Open shells are unrestricted, and so is a singlet where that lowers it. Each species has the spin that is lowest in ωB97M-V, which is the main method. ωB97M(2) is a double hybrid.", "CCSD(T)": "On restricted Hartree–Fock orbitals, in x2c-TZVPPall, plus MP2's change on going to x2c-QZVPPall with added diffuse functions. Hf to Hg instead have cc-pwCVTZ-PP and cc-pwCVQZ-PP, with core potentials. The valence is correlated, with any shells just under it, and the rest is frozen. It isn't extrapolated to a complete basis.", "thermal_terms": "An ideal gas at 1 bar, of rigid rotors with PBE0-D3(BJ)'s unscaled harmonic vibrations. The entropy of modes under about 100 cm⁻¹ is damped by Grimme's formula. Only one conformer counts, so entropies and free energies of floppy molecules are rough. All the methods share these terms, and the spin–orbit shift.", "charges_and_bond_orders": "Intrinsic charges and spin populations come from the DFT code's own form of intrinsic atomic orbitals, and bond orders are Wiberg–Mayer indices in similar orbitals.", "spin_orbit_coupling": "Only degenerate radicals' first-order lowering is counted, from their PBE0 orbitals, or for a free atom from the DFT code's built-in PBE atom."}, "check_against_measurements": "This kind of step is unchecked, as the check had no such case. On 16 measured enthalpies of reductive elimination (of H2, CH4, SiH4 or a halogen, mostly from groups 13 and 14), ωB97M-V is off by a mean of 11 kJ/mol (3.7%), and passes the marks that were set beforehand.", "check_of_the_search": "Of 139 random reactions that were searched again, with 2.5 times the effort and other random starts, 0 of 263 species and 2 of 32 saddles came out over 4 kJ/mol lower. The largest fall in a barrier was 41 kJ/mol (13%). The reaction enthalpies moved by a mean of 0.1 kJ/mol (0.04%). That leaves out 1 whose repeat hadn't ended.", "products_less_reactants": {"enthalpy_at_298_K_kJ_per_mol": {"ωB97M-V": 99.9, "PBE0-D3(BJ)": 114.8, "r²SCAN-D4": 108.6, "ωB97M(2)": 106.0, "CCSD(T)": 107.3}, "agreement": "The 5 values agree on its sign. They span 15 kJ/mol, or 15% of ωB97M-V's.", "its_parts_kJ_per_mol": {"ωB97M-V electronic energy": 116.3, "spin–orbit shift": 0.0, "PBE0-D3(BJ) zero-point energy": -18.3, "heating to 298 K": 1.9}, "PBE0-D3(BJ)_entropy_at_298_K_J_per_mol_K": 132, "ωB97M-V_Gibbs_energy_at_1_bar_kJ_per_mol": {"298 K": 60, "500 K": 33, "700 K": 5}, "D3(BJ)_dispersion's_part_of_PBE0's_value_kJ_per_mol": 5.3}, "barrier": {"path": "One step, in the reactant's spin, in which a hydrogen moves from the ligand's β carbon to the centre, through a four-membered ring. No other mechanism was searched, and one may be faster.", "search": "It's the lowest found in 16 tries with the learned potential OrbMol-v2, refined in PBE0-D3(BJ). It was followed downhill to both sides in PBE0-D3(BJ) too.", "check_against_measurements": "This reaction counts as unchecked, as the check had too few cases like it. A check on 9 measured activation energies (of β-hydride elimination from alkyls of B, Al and Ga, and of the decay of SiH4, Si2H6 and GeH4) missed its marks, as only 5 gave a saddle in PBE0. With ωB97M-V added for such saddles, 9 of the same cases give one, and ωB97M-V is off by a mean of 10 kJ/mol (6.3%), and most on Si2H6, whose saddle lies under its products. Its changes between like molecules are 83% off, and too few are clear for a verdict.", "from_the_separate_reactants_to_the_saddle_without_tunnelling": {"enthalpy_at_298_K_kJ_per_mol": {"ωB97M-V": 183.9, "PBE0-D3(BJ)": 181.2, "r²SCAN-D4": 170.6, "ωB97M(2)": 186.9, "CCSD(T)": 179.6}, "agreement": "The 5 values agree on its sign. They span 16 kJ/mol, or 9% of ωB97M-V's.", "its_parts_kJ_per_mol": {"ωB97M-V electronic energy": 200.0, "spin–orbit shift": 0.0, "PBE0-D3(BJ) zero-point energy": -14.2, "heating to 298 K": -1.9}, "PBE0-D3(BJ)_entropy_at_298_K_J_per_mol_K": -14, "ωB97M-V_Gibbs_energy_at_1_bar_kJ_per_mol": {"298 K": 188, "500 K": 190, "700 K": 193}, "D3(BJ)_dispersion's_part_of_PBE0's_value_kJ_per_mol": -1.2}, "saddle_in_PBE0-D3(BJ)": {"imaginary_wavenumber_cm⁻¹": 692, "breaking": [{"bond": "C–H", "length_Å": 1.673, "order": 0.42}, {"bond": "Zn–N", "length_Å": 2.018, "order": 0.17}], "forming": [{"bond": "Zn–H", "length_Å": 1.666, "order": 0.19}], "moving_hydrogen's_intrinsic_charge_e": -0.37, "centre's_intrinsic_charge_e": 1.43, "atoms_Å": "Zn 0.000 0.000 0.000; Cl 1.073 0.573 1.704; C -1.347 -0.665 -1.580; N -1.684 -1.060 -0.337; H -0.042 0.381 -1.621; H -1.961 0.014 -2.174; H -0.763 -1.360 -2.177; H -2.462 -0.516 0.023"}}, "rates": {"method": "Transition-state theory for this one path, with no tunnelling or recrossing. It's capped where the step or its reverse would outrun the collisions of hard spheres 5 Å across. It's the forward rate alone, in the high-pressure limit, so a small molecule at a reactor's pressure can be far slower, and a surface far faster. The rates aren't checked against measurements, and an error of 10 kJ/mol changes one 8-fold at 300 °C. The methods share their entropies, whose error can be tenfold too, and isn't in the spread.", "200 °C": {"log10_of_the_rate_per_s": {"ωB97M-V": -8.0, "PBE0-D3(BJ)": -7.7, "r²SCAN-D4": -6.5, "ωB97M(2)": -8.3, "CCSD(T)": -7.5}, "spread_across_methods_in_powers_of_ten": 1.8, "in_ωB97M-V": {"set_by": "the saddle", "ΔH_kJ_per_mol": 183, "log10_of_the_prefactor_of_exp(−ΔH/RT)_per_s": 12.3}}, "300 °C": {"log10_of_the_rate_per_s": {"ωB97M-V": -4.3, "PBE0-D3(BJ)": -4.1, "r²SCAN-D4": -3.1, "ωB97M(2)": -4.6, "CCSD(T)": -3.9}, "spread_across_methods_in_powers_of_ten": 1.5, "in_ωB97M-V": {"set_by": "the saddle", "ΔH_kJ_per_mol": 183, "log10_of_the_prefactor_of_exp(−ΔH/RT)_per_s": 12.3}}, "400 °C": {"log10_of_the_rate_per_s": {"ωB97M-V": -1.8, "PBE0-D3(BJ)": -1.6, "r²SCAN-D4": -0.7, "ωB97M(2)": -2.0, "CCSD(T)": -1.4}, "spread_across_methods_in_powers_of_ten": 1.3, "in_ωB97M-V": {"set_by": "the saddle", "ΔH_kJ_per_mol": 183, "log10_of_the_prefactor_of_exp(−ΔH/RT)_per_s": 12.4}}}, "species": [{"species": "ZnCl(NHMe)", "name": "chloro(methylamido)zinc", "formula": "CH4ClNZn", "spin": "singlet", "starts_relaxed": {"by the learned potential": 24, "by DFT, until clearly higher": 3}, "in_PBE0-D3(BJ)": {"bonds_to_the_centre": [{"ligand": "Cl", "count": 1, "distances_Å": {"Zn–Cl": 2.074}, "bond_order": 0.48, "relaxed_force_constant_N_per_m": 260, "ligand's_intrinsic_charge_e": -0.69}, {"ligand": "NHMe", "count": 1, "distances_Å": {"Zn–N": 1.794}, "bond_order": 0.57, "relaxed_force_constant_N_per_m": 313, "ligand's_intrinsic_charge_e": -0.64}], "angles_degrees": {"Cl–Zn–N": [176]}, "centre's_charge_e": {"intrinsic": 1.33, "Bader": 1.08}, "dipole_moment_D": 2.35, "highest_filled_level_eV": -6.6, "orbital_gap_eV": 5.64, "zero_point_energy_kJ_per_mol": 143.7, "entropy_at_298_K_J_per_mol_K": 339, "strongest_harmonic_infrared_bands_[cm⁻¹,km/mol]": [[441, 55], [654, 50], [1132, 95], [2994, 107], [3049, 36]], "atoms_Å": "Zn 0.000 0.000 0.000; Cl 1.305 0.903 1.335; C -1.065 -0.687 -2.582; N -1.059 -0.885 -1.145; H -0.053 -0.489 -2.942; H -1.698 0.143 -2.920; H -1.406 -1.593 -3.095; H -1.966 -1.156 -0.799"}}, {"species": "ZnHCl", "name": "chlorohydridozinc", "formula": "HClZn", "spin": "singlet", "starts_relaxed": {"by the learned potential": 8, "by DFT, until clearly higher": 3}, "in_PBE0-D3(BJ)": {"bonds_to_the_centre": [{"ligand": "H", "count": 1, "distances_Å": {"Zn–H": 1.502}, "bond_order": 0.66, "relaxed_force_constant_N_per_m": 242, "ligand's_intrinsic_charge_e": -0.43}, {"ligand": "Cl", "count": 1, "distances_Å": {"Zn–Cl": 2.084}, "bond_order": 0.4, "relaxed_force_constant_N_per_m": 253, "ligand's_intrinsic_charge_e": -0.72}], "angles_degrees": {"Cl–Zn–H": [180]}, "centre's_charge_e": {"intrinsic": 1.16, "Bader": 0.89}, "dipole_moment_D": 1.76, "highest_filled_level_eV": -8.93, "orbital_gap_eV": 8.27, "zero_point_energy_kJ_per_mol": 20.2, "entropy_at_298_K_J_per_mol_K": 244, "strongest_harmonic_infrared_bands_[cm⁻¹,km/mol]": [[431, 35], [457, 128], [2034, 70]], "atoms_Å": "Zn 0.000 0.000 0.000; H 1.409 -0.118 0.508; Cl -1.954 0.163 -0.706"}}, {"species": "HN=CH2", "name": "methanimine", "formula": "CH3N", "smiles": "C=N", "spin": "singlet"}], "run_times": ["search over shapes, conformers and spins, with the learned potential OrbMol-v2, 3 runs (3 to 8 atoms): 12 to 29 s each on 4 vCPUs (AMD EPYC).", "PBE0-D3(BJ) relaxations and vibrations, in the DFT code, 3 runs (3 to 8 atoms): 31 to 133 s each on 4 vCPUs (AMD EPYC).", "single points in four functionals, with PBE0's charges and bond orders, in the DFT code, 4 runs (3 to 8 atoms): 21 to 64 s each on 4 vCPUs (AMD EPYC).", "CCSD(T) in a triple-zeta basis, and MP2 in a quadruple-zeta one, in the DFT code, 2 runs (8 atoms): 40 to 43 s each on 8 vCPUs (AMD EPYC).", "CCSD(T) in a triple-zeta basis, and MP2 in a quadruple-zeta one, in the DFT code, 2 runs (3 to 5 atoms): 8 to 10 s each on 4 vCPUs (AMD EPYC).", "search for the saddle point, with the learned potential OrbMol-v2 (8 atoms): 102 s on 4 vCPUs (AMD EPYC).", "PBE0-D3(BJ) saddle search and vibrations, in the DFT code (8 atoms): 262 s on 4 vCPUs (AMD EPYC)."]}